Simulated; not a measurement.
{"formula": "Sr2Ag(BO3)2", "space_group": "C2/m", "property": "magnetic ground state among collinear orders", "method": {"name": "r²SCAN", "program": "dft", "known_error": "On insulators without a U in our tests, it told rightly whether a magnet has a net moment or is an antiferromagnet in 124 of 135, missed measured ordered moments by 0.4 μB on average, and gave an order to 9 of 22 that really have none. Its competing phases and elements may have used one too. Put on one zero, their energies agreed within 0.13 meV per atom in nine of ten, but about one magnetic run in fifty ended in another state."}, "notes": ["The moments are spins alone, and a site's is that within a sphere whose radius is about 0.4 of its atom's shortest bond.", "A label such as O2 counts that element's sites, in the structure's order."], "caution": "Some of these results are doubtful; see the notes after them.", "structure": {"cell": {"a": 9.93, "b": 5.082, "c": 6.097, "beta": 115.68}, "sites": [["Ag", "2a", 0, 0, 0], ["Sr", "4i", 0.1996, 0, 0.7], ["B", "4i", 0.4793, 0, 0.2474], ["O", "4i", 0.3291, 0, 0.1569], ["O", "8j", 0.0641, 0.27, 0.2985]], "relaxed_in": "r²SCAN", "starting_structure": "a calculated one, made by putting other elements into a structure from the Materials Project or the Crystallography Open Database and relaxing it with the learned potential PET-OMat"}, "values": {"magnetic_order": "antiferromagnetic", "kind_of_order_is_decided_in_this_method": true, "net_moment_μB_per_formula_unit": 0.0, "site_moments_μB": {"Ag": [0.32, -0.32], "O2": [0.06, -0.06]}, "list_of_orders": [{"order": "the ground state's order (spins opposed in all of the Ag–Ag pairs at 5.08 Å and all at 6.10 Å)", "energy_meV_per_magnetic_atom": -46}, {"order": "spins opposed in all of the Ag–Ag pairs at 5.08 Å and none at 6.10 Å", "energy_meV_per_magnetic_atom": -45}, {"order": "no moments", "energy_meV_per_magnetic_atom": 0}]}, "ground_state": {"method": "r²SCAN", "program": "dft", "energy_above_hull_meV_per_atom": 13}, "notes_on_the_results": {"notes": ["By their coarse meshes of k-points, the list's energies can be several meV off.", "Spins are opposed in all of the Ag–Ag pairs at 5.08 Å and in half at 5.58 Å. The spins form alternating (1 1 −1) layers, 3.9 Å apart.", "This is the lowest state found from eight collinear starts. The list's distances and energies, per Ag, are from rougher runs with fewer k-points, on the structure relaxed from parallel spins. With the two compared states relaxed and with the full k-points, this state lies 31 meV per Ag below the state without moments. In the list, the state at 0 is a metal.", "Without a U, the gap in r²SCAN of a compound with moments on an open d shell can be several times too narrow."]}}